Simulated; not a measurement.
{"formula": "Sc6P5S", "space_group": "C2/m", "property": "electric field gradients and quadrupole couplings", "method": {"name": "r²SCAN", "program": "dft", "known_error": "In our tests on 74 crystals, 83 quadrupole couplings of various elements lay typically 10% from the measured ones, and within 25% four times in five, though small ones can be far off."}, "notes": ["The gradients are for atoms at rest. Vzz is the tensor's principal value of largest size. A coupling is the size of eQVzz/h, for the isotope's tabulated quadrupole moment Q (Stone, IAEA, INDC(NDS)-0833, 2021). A site's number counts its element's sites in the structure's order."], "values": {"sites": {"Sc1": {"Vzz_1e21_V_per_m2": 1.34, "asymmetry": 0.05, "Vzz_axis": "along its bonds to P and S", "isotope": "45Sc", "quadrupole_coupling_size_MHz": 7.15, "highest_NQR_line_MHz": 1.53}, "Sc2": {"Vzz_1e21_V_per_m2": 1.39, "asymmetry": 0.03, "Vzz_axis": "along its bonds to P and S", "isotope": "45Sc", "quadrupole_coupling_size_MHz": 7.39, "highest_NQR_line_MHz": 1.58}, "P1": {"Vzz_1e21_V_per_m2": -0.63, "asymmetry": 0.23}, "P2": {"Vzz_1e21_V_per_m2": 0.29, "asymmetry": 0.11}, "P3": {"Vzz_1e21_V_per_m2": -0.07, "asymmetry": 0.75}, "S": {"Vzz_1e21_V_per_m2": 0.05, "asymmetry": 0.04, "isotope": "33S", "quadrupole_coupling_size_MHz": 0.088, "highest_NQR_line_MHz": 0.044}}}, "structure": {"cell": {"a": 6.491, "b": 11.241, "c": 6.493, "beta": 109.43}, "sites": [["Sc", "4i", 0.247, 0, 0.7527], ["Sc", "8j", 0.2473, 0.1687, 0.2478], ["P", "2a", 0, 0, 0], ["P", "4g", 0, 0.3344, 0], ["P", "4h", 0, 0.1669, 0.5], ["S", "2d", 0, 0.5, 0.5]], "relaxed_in": "r²SCAN", "starting_structure": "a calculated one from the Alexandria database"}, "ground_state": {"method": "r²SCAN", "program": "dft", "energy_above_hull_meV_per_atom": 0, "magnetic_order": "none"}, "notes_on_the_results": {"notes": ["At P1, P2, P3 and S, a coarser mesh of k-points may change the gradient by up to a quarter, or by 0.04 × 10²¹ V/m² where it is small."]}, "run_times": {"this_property": ["r²SCAN single point with electric field gradients, 2 runs (12 atoms): 12 s (448 k-points) and 19 s (840 k-points) on 16 vCPUs (AMD EPYC)."]}}